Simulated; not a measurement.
{"material": "amorphous SiO₂/largely crystalline HfO₂ with an oxide layer of 75% Li and 25% W", "family": "dipole layers between amorphous silica and largely crystalline hafnia", "design": {"dopant": "Li", "codopant": "W", "share": 25}, "added_cations_1e14_per_cm2": {"Li": 5.44, "W": 1.81}, "method": "Learned potentials made this structure. NEP89 quenched the two films, and PET-MAD relaxed them, and then, with every mass set to 25 u, melted the middle of the stack at 5000 K, held it at 3200 K for 4.5 ps, cooled it to 1400 K in 9 ps and then to 100 K, and relaxed it. r²SCAN at 500 eV (PAW, Γ point, dipole correction) then relaxed it for up to 12 steps, towards 0.12 eV/Å. Atoms tagged 0 stayed where the potentials put them, and those tagged 2 moved as one body. The undoped stacks' and crystalline oxides' values were calculated beforehand in the DFT code, with the same PAW files. A threshold shift is the vacuum step of a blank, which is the same stack with a layer of HfO₂, less this stack's.", "check_against_measurements": "This method missed its check: for six elements, differences between mean shifts were 0.32 V off, where 0.25 was allowed and predicting no change gives 0.44. That supports a large change's direction, and not its size. The other quantities are unchecked. No measured shift was compared for Li. No measured shift was compared for W.", "limits": "There is no silicon channel, gate metal or fixed charge, and the layer was put at the interface by hand. The potentials have no explicit long-range electrostatics. PET-MAD's energies favour large dipoles more than r²SCAN's do, so it probably exaggerates differences between layers. The slab's free faces can set its gap. The melt's height is fixed by an assumed volume for each oxide, which the added thickness mostly repeats.", "note": "This is one small glass. Its step scatters from glass to glass by 0.6 to 1.2 V, depending on the layer, so only the mean of many is a prediction. A state's shares are as the DFT code divides it among the atoms, and another division would give other shares.", "zero_of_the_shifts": "The blank only adds HfO₂ to HfO₂, which should shift nothing, yet its vacuum step lies 0.26 ± 0.05 V from that of the stack with no layer, for an unknown cause. So the zero of these shifts is unsure by about that much, and those from the blank were mostly more negative than the measured ones.", "threshold_shift_of_all_cells_V": {"mean": -0.741, "standard_error": 0.079, "cells": 127, "mean_from_the_stack_with_no_layer": -0.474}, "r2SCAN": {"vacuum_step_hafnia_less_silica_eV": -1.81, "slab_gap_eV": 3.207, "highest_filled_state_shares": {"Si": 0.05, "O": 0.92, "Hf": 0.0, "Li": 0.02, "W": 0.0}, "lowest_empty_state_shares": {"Si": 0.02, "O": 0.38, "Hf": 0.03, "Li": 0.0, "W": 0.57}, "threshold_shift_V": -0.495, "largest_force_left_eV_per_angstrom": 0.066, "dopants": {"Li": {"effective_coordination_number": 3.47, "oxygen_bond_angstrom": 1.98, "share_of_its_oxygens_on_Si": 0.44, "share_of_its_oxygens_on_Hf": 0.56}, "W": {"effective_coordination_number": 4.38, "oxygen_bond_angstrom": 1.822, "share_of_its_oxygens_on_Si": 0.3, "share_of_its_oxygens_on_Hf": 0.5}}, "Si_O_Si_bridges": 41, "oxygens_on_one_Si": 14, "O_O_bonds": 0}, "structure_from_the_learned_potentials": {"cell_angstrom": [10.5, 10.5, 28.0], "elements": "Si O Si Si Si O O Si O O Si O O O O O Si O Si O O O O Si O Si Si O O O O Si O O O Si Si Si O O O Si Si Si Si O Si O O O O O O Si O O Si O O O O O O O O O Si O O Si O O Hf Hf O O O O Hf O Hf O O O O O O O Hf O O O O Hf Hf O O O Hf Hf O O Hf Hf O O O Hf O O O O O O O Hf Hf O Hf O O O O O O O O Hf O Hf O Hf Hf O O Hf O Hf O Hf O Hf Hf O O Li O O Li Li O Li O O W Li O O O W Li", "tags": "00010100000110000111010101100011010000111011011010101100001101001110101121222121112211121121222212212221221122112221221111221112121121122122111111111111111111111", "positions_angstrom": [[4.517, 4.554, 6.011], [3.075, 4.313, 6.705], [4.161, 9.939, 6.029], [6.645, 8.839, 12.115], [8.043, 7.101, 6.094], [4.296, 0.384, 10.034], [4.951, 3.144, 5.355], [3.866, 0.668, 8.509], [1.1, 3.578, 8.372], [8.564, 9.489, 8.46], [5.426, 1.963, 6.372], [10.286, 9.386, 10.397], [0.474, 0.467, 12.315], [9.339, 2.092, 8.1], [1.422, 2.11, 6.264], [8.844, 5.83, 5.498], [1.598, 0.598, 6.845], [7.125, 3.045, 15.49], [3.996, 9.504, 10.923], [6.118, 7.284, 11.912], [9.036, 8.365, 6.156], [4.771, 3.091, 12.756], [6.899, 2.22, 6.938], [2.497, 7.279, 16.044], [2.257, 0.732, 8.323], [5.062, 6.706, 10.833], [8.747, 9.854, 10.04], [7.51, 6.721, 7.592], [4.508, 1.939, 7.726], [8.569, 0.456, 6.203], [0.487, 5.666, 12.948], [1.06, 4.358, 13.712], [5.689, 4.797, 7.118], [5.3, 2.725, 17.403], [2.621, 10.382, 5.809], [6.006, 6.187, 7.891], [9.541, 4.578, 6.213], [8.461, 1.982, 6.718], [4.155, 7.996, 10.348], [5.708, 6.08, 9.481], [0.648, 3.013, 12.904], [9.264, 9.726, 6.993], [1.354, 0.589, 15.956], [4.196, 4.63, 12.949], [1.624, 3.633, 6.818], [0.722, 8.287, 12.532], [0.85, 9.584, 11.594], [5.227, 0.574, 5.557], [7.664, 4.228, 11.914], [0.638, 4.596, 5.954], [9.494, 1.395, 14.289], [5.017, 7.252, 7.17], [1.695, 7.986, 17.312], [0.545, 7.145, 13.604], [9.304, 4.631, 7.847], [4.519, 5.859, 5.02], [5.155, 7.275, 5.543], [0.322, 10.137, 7.037], [7.526, 9.062, 10.735], [5.181, 9.732, 12.016], [6.736, 7.377, 5.159], [5.278, 5.154, 14.032], [4.384, 8.617, 5.122], [4.37, 9.854, 7.668], [0.497, 9.742, 15.836], [9.551, 3.435, 10.265], [0.342, 1.528, 13.51], [8.979, 3.137, 5.696], [2.715, 4.361, 13.622], [10.008, 3.449, 8.732], [8.616, 0.9, 10.535], [7.22, 1.893, 12.599], [3.757, 2.887, 21.459], [2.013, 6.61, 18.858], [9.0, 1.476, 20.974], [3.759, 1.515, 22.934], [2.01, 4.005, 21.157], [8.678, 10.296, 17.792], [0.258, 2.89, 21.455], [7.237, 2.303, 19.19], [5.317, 1.37, 18.898], [0.543, 4.29, 15.247], [5.506, 1.476, 20.973], [3.755, 6.774, 22.904], [0.475, 1.584, 16.909], [0.176, 7.791, 19.311], [0.473, 0.06, 19.009], [2.012, 9.262, 21.145], [5.672, 6.518, 18.865], [2.176, 3.196, 17.379], [7.258, 4.335, 22.978], [0.363, 5.356, 18.443], [3.754, 4.332, 22.98], [0.261, 8.145, 21.426], [5.506, 5.483, 22.543], [9.006, 4.002, 21.163], [7.429, 9.277, 13.377], [3.764, 9.571, 22.964], [9.01, 0.22, 22.551], [10.351, 9.149, 17.651], [5.506, 4.003, 21.167], [0.26, 4.335, 22.972], [7.26, 8.141, 21.43], [3.87, 4.16, 17.705], [0.257, 6.775, 22.897], [5.503, 6.73, 20.951], [3.629, 0.187, 19.131], [8.956, 6.42, 18.83], [5.515, 9.259, 21.148], [2.01, 6.734, 20.947], [1.75, 7.052, 14.66], [7.328, 5.174, 19.03], [7.255, 1.517, 22.935], [0.262, 9.572, 22.964], [0.26, 1.516, 22.924], [9.228, 1.372, 18.854], [3.762, 8.142, 21.427], [7.255, 6.775, 22.906], [7.097, 3.75, 17.434], [3.655, 7.964, 19.234], [9.107, 7.604, 17.142], [6.995, 7.348, 15.407], [9.002, 6.731, 20.948], [7.264, 9.572, 22.969], [7.383, 7.756, 19.329], [2.793, 5.862, 16.831], [5.727, 10.415, 17.656], [2.009, 5.483, 22.536], [8.149, 5.196, 14.298], [7.255, 2.889, 21.46], [0.316, 2.68, 19.294], [6.754, 3.732, 13.688], [9.007, 5.483, 22.538], [9.708, 7.454, 14.468], [5.574, 7.878, 17.51], [5.513, 0.221, 22.552], [2.014, 1.478, 20.972], [0.246, 3.75, 17.151], [9.01, 9.26, 21.146], [2.013, 0.221, 22.549], [5.58, 5.23, 17.172], [2.016, 1.431, 18.727], [4.099, 9.264, 17.637], [2.693, 0.357, 16.855], [3.75, 8.231, 15.816], [3.212, 2.342, 13.771], [3.761, 5.427, 19.197], [2.434, 9.689, 11.271], [5.42, 1.543, 11.576], [5.26, 6.853, 15.785], [6.544, 2.628, 10.0], [8.574, 1.784, 15.765], [8.941, 2.792, 17.407], [3.71, 2.722, 19.335], [7.928, 2.654, 11.005], [8.153, 0.392, 13.451], [8.662, 5.225, 16.87], [4.157, 5.563, 11.609], [1.696, 1.279, 14.499], [8.472, 6.504, 15.45], [7.134, 9.058, 17.704]]}, "structure_after_r2SCAN": {"cell_angstrom": [10.5, 10.5, 28.0], "elements": "Si O Si Si Si O O Si O O Si O O O O O Si O Si O O O O Si O Si Si O O O O Si O O O Si Si Si O O O Si Si Si Si O Si O O O O O O Si O O Si O O O O O O O O O Si O O Si O O Hf Hf O O O O Hf O Hf O O O O O O O Hf O O O O Hf Hf O O O Hf Hf O O Hf Hf O O O Hf O O O O O O O Hf Hf O Hf O O O O O O O O Hf O Hf O Hf Hf O O Hf O Hf O Hf O Hf Hf O O Li O O Li Li O Li O O W Li O O O W Li", "tags": "00010100000110000111010101100011010000111011011010101100001101001110101121222121112211121121222212212221221122112221221111221112121121122122111111111111111111111", "positions_angstrom": [[4.517, 4.554, 6.011], [3.075, 4.313, 6.705], [4.161, 9.939, 6.029], [6.654, 8.834, 12.12], [8.043, 7.101, 6.094], [4.332, 0.373, 10.024], [4.951, 3.144, 5.355], [3.866, 0.668, 8.509], [1.1, 3.578, 8.372], [8.564, 9.489, 8.46], [5.426, 1.963, 6.372], [10.271, 9.296, 10.456], [0.555, 0.399, 12.337], [9.339, 2.092, 8.1], [1.422, 2.11, 6.264], [8.844, 5.83, 5.498], [1.598, 0.598, 6.845], [7.274, 3.008, 15.521], [4.025, 9.48, 10.898], [6.164, 7.273, 11.907], [9.036, 8.365, 6.156], [4.882, 3.05, 12.755], [6.899, 2.22, 6.938], [2.676, 7.207, 16.076], [2.257, 0.732, 8.323], [5.104, 6.685, 10.841], [8.765, 9.828, 10.048], [7.51, 6.721, 7.592], [4.508, 1.939, 7.726], [8.569, 0.456, 6.203], [0.635, 5.607, 12.984], [1.193, 4.292, 13.75], [5.689, 4.797, 7.118], [5.492, 2.639, 17.455], [2.621, 10.382, 5.809], [6.006, 6.187, 7.891], [9.541, 4.578, 6.213], [8.461, 1.982, 6.718], [4.191, 7.964, 10.344], [5.732, 6.058, 9.482], [0.761, 2.943, 12.955], [9.264, 9.726, 6.993], [1.523, 0.506, 15.985], [4.31, 4.582, 12.967], [1.624, 3.633, 6.818], [0.881, 8.227, 12.559], [0.896, 9.518, 11.595], [5.227, 0.574, 5.557], [7.753, 4.204, 11.937], [0.638, 4.596, 5.954], [9.609, 1.316, 14.325], [5.017, 7.252, 7.17], [1.877, 7.902, 17.351], [0.706, 7.088, 13.637], [9.304, 4.631, 7.847], [4.519, 5.859, 5.02], [5.155, 7.275, 5.543], [0.322, 10.137, 7.037], [7.498, 9.101, 10.726], [5.18, 9.708, 12.023], [6.736, 7.377, 5.159], [5.398, 5.096, 14.056], [4.384, 8.617, 5.122], [4.37, 9.854, 7.668], [0.672, 9.655, 15.887], [9.606, 3.432, 10.276], [0.457, 1.448, 13.546], [8.979, 3.137, 5.696], [2.841, 4.287, 13.66], [10.008, 3.449, 8.732], [8.703, 0.882, 10.542], [7.319, 1.865, 12.625], [3.957, 2.769, 21.501], [2.203, 6.522, 18.895], [9.201, 1.358, 21.016], [3.96, 1.396, 22.976], [2.21, 3.886, 21.199], [8.86, 10.202, 17.869], [0.459, 2.772, 21.497], [7.434, 2.207, 19.243], [5.517, 1.28, 18.934], [0.691, 4.235, 15.289], [5.706, 1.358, 21.015], [3.955, 6.656, 22.947], [0.649, 1.508, 16.936], [0.367, 7.7, 19.353], [0.676, -0.027, 19.036], [2.212, 9.143, 21.187], [5.854, 6.424, 18.903], [2.363, 3.112, 17.401], [7.458, 4.217, 23.02], [0.55, 5.27, 18.485], [3.954, 4.214, 23.022], [0.461, 8.026, 21.468], [5.706, 5.364, 22.585], [9.206, 3.884, 21.205], [7.445, 9.249, 13.385], [3.964, 9.452, 23.006], [9.211, 0.102, 22.593], [10.532, 9.061, 17.699], [5.706, 3.884, 21.21], [0.46, 4.217, 23.014], [7.461, 8.023, 21.472], [4.053, 4.068, 17.748], [0.457, 6.656, 22.939], [5.703, 6.611, 20.993], [3.824, 0.095, 19.163], [9.142, 6.326, 18.863], [5.715, 9.141, 21.19], [2.21, 6.616, 20.989], [1.914, 6.996, 14.695], [7.516, 5.08, 19.078], [7.455, 1.398, 22.977], [0.462, 9.454, 23.006], [0.46, 1.398, 22.967], [9.419, 1.286, 18.891], [3.962, 8.024, 21.469], [7.455, 6.657, 22.948], [7.281, 3.67, 17.472], [3.844, 7.868, 19.273], [9.293, 7.519, 17.178], [7.165, 7.268, 15.449], [9.202, 6.613, 20.99], [7.464, 9.453, 23.011], [7.58, 7.663, 19.368], [2.981, 5.791, 16.866], [5.924, 10.325, 17.704], [2.209, 5.364, 22.578], [8.313, 5.127, 14.331], [7.455, 2.77, 21.503], [0.516, 2.585, 19.33], [6.883, 3.694, 13.717], [9.208, 5.364, 22.58], [9.869, 7.399, 14.496], [5.753, 7.79, 17.56], [5.713, 0.102, 22.594], [2.214, 1.36, 21.014], [0.432, 3.666, 17.195], [9.21, 9.141, 21.188], [2.213, 0.102, 22.592], [5.759, 5.147, 17.217], [2.211, 1.338, 18.762], [4.288, 9.185, 17.673], [2.868, 0.28, 16.882], [3.93, 8.157, 15.852], [3.331, 2.255, 13.729], [3.941, 5.326, 19.241], [2.451, 9.659, 11.176], [5.474, 1.561, 11.544], [5.426, 6.779, 15.847], [6.615, 2.605, 10.028], [8.713, 1.74, 15.792], [9.123, 2.713, 17.448], [3.901, 2.627, 19.375], [8.007, 2.623, 11.027], [8.22, 0.343, 13.492], [8.828, 5.156, 16.904], [4.234, 5.535, 11.644], [1.825, 1.188, 14.515], [8.645, 6.434, 15.482], [7.321, 8.966, 17.746]]}, "run_times": ["melt and quench of 2 cells with the learned potential PET-MAD, 64 runs (161 atoms): 2,930 to 5,419 s each on 4 vCPUs (AMD EPYC, Intel Xeon).", "r²SCAN relaxation, 127 runs (161 atoms): 95 to 744 s each on 16 vCPUs (AMD EPYC, Intel Xeon).", "HSE06 single point, 4 runs (161 atoms): 447 to 603 s each on 16 vCPUs (AMD EPYC, Intel Xeon)."]}